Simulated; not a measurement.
{"fragment": "SiBrCl3", "formula": "SiBrCl3", "face": "NbSi₂(10-12)", "about": "Part of a network of reactions for the thermal atomic layer deposition of NbSi2 on itself. The slab was cut from the crystal at rev-vdW-DF2's lattice (a = 4.810, c = 6.607 Å), and is 7.6 Å thick, with its lowest 52% of atoms held and Si outermost. In rev-vdW-DF2 it had the lowest surface energy, by only 1 to 3%, of 24 endings of 6 low-index faces that aren't polar, each in its smallest cell, at chemical potentials midway between those of the film's equilibria with its two neighbouring solids. In rev-vdW-DF2's tests of this slab with Cl, CO and an adatom, a finer k-mesh than the energies' moved an energy of adsorption by up to 0.006 eV (0.5%), a wider cell (where the site was the same) by 0.01 eV (1.0%), and more held layers by 0.03 eV (2.5%), where the percentages are of those energies' mean size.", "method": "Plane-wave PAW DFT. rev-vdW-DF2 made the structures and vibrations, from starts that learned potentials proposed, and r²SCAN+rVV10, optB88-vdW and RPBE are single points on those structures. optB88-vdW is close kin to rev-vdW-DF2, so their agreement shows little, and RPBE has no dispersion, so it binds large fragments too weakly. A star marks what is adsorbed. Each fragment is alone in its cell on a clean face, where a film that grows is crowded and rough. Energies are electronic, with no zero-point energy unless they say so. The slab is Nb27Si60, with its lowest 45 atoms held, in a cell of 1.53 nm² by 27.5 Å, with a dipole correction. Its k-mesh is 2×2 shifted for structures and 3×3 shifted for energies, which are extrapolated from a Gaussian smearing of 0.2 eV. Each energy had a search for lower electronic states. rev-vdW-DF2's also tested for a magnet, and the other methods have spin only where it found one. Free molecules and solids were relaxed in rev-vdW-DF2 too, in cells and meshes of their own, and each method has one cutoff for them and the slab. Atoms count as bonded within 1.22 times the sum of their covalent radii plus 0.1 Å, and hollows of different stacking aren't told apart. Wavenumbers are with the slab held still, so by the reduced mass the stretch of a bond to one of its atoms is too low, by up to about half where that atom is much the lighter.", "search": "The learned potential PET-MAD relaxed 112 starts, which were made by bringing the free molecule down onto the face, so a form that lies behind a barrier isn't among them. It then tried 96 changes to the lowest. Another learned potential relaxed 144 more starts. DFT relaxed 5 of the proposed structures.", "known_errors": ["Against 9 binding energies of H, O and small molecules on Ru, Rh and Ir, derived from measurements, the mean absolute error was 0.33 eV (29% of the mean size) in rev-vdW-DF2, 0.49 (43%) in r²SCAN+rVV10, 0.33 (29%) in optB88-vdW and 0.29 (25%) in RPBE. In rev-vdW-DF2, all of them were too strong. RPBE's error is mostly that of NH₃ and two alkanes, which it binds too weakly or not at all. In rev-vdW-DF2, 7 differences between them of over 0.2 eV (0.61 on average) were 25% off, and 100% had the right sign. So rev-vdW-DF2 missed our pass mark (0.2 eV and 25%, with differences under 50% off and 85% right in sign). Trends between faces are barely tested. No measured case had a halogen, a precursor or a large ligand, or was on Mo or a compound.", "A random 75 early fragments were searched again, about three times as hard and from another seed. In rev-vdW-DF2 that found a state over 0.1 eV lower (3% of a mean formation energy) in 6 of them, by at most 0.8 eV. The larger ones among them had had about 50 to 65 starts on PET-MAD, where later ones have 112."], "adsorption_energy_eV": {"reaction": "SiBrCl3(g) → SiBrCl3*", "rev-vdW-DF2": -0.44, "r²SCAN+rVV10": -0.44, "optB88-vdW": -0.55, "RPBE": 0.23, "range": "0.78 eV, 188% of their mean size (0.11 eV without RPBE)", "signs": "differ, but only by RPBE's"}, "formation_energy_eV": {"reaction": "3 HCl(g) + SiH4(g) + HBr(g) → SiBrCl3* + 4 H2(g)", "rev-vdW-DF2": -3.55, "r²SCAN+rVV10": -3.71, "optB88-vdW": -3.76, "RPBE": -2.48, "range": "1.28 eV, 38% of their mean size (0.21 eV without RPBE)", "signs": "agree"}, "desorption": {"about": "Whole, by detailed balance with an ideal gas, assuming that every collision sticks with no barrier, on 15 sites a nm². It may react sooner. The adsorbate's atoms vibrate harmonically on a rigid slab, with imaginary modes and those under 50 cm⁻¹ raised to that, which understates the entropy of what is loosely bound.", "°C": [200, 300, 400], "rev-vdW-DF2_zero_point_change_on_adsorbing_eV": 0.02, "free_energy_of_adsorption_at_10_Pa_eV": {"rev-vdW-DF2": [0.82, 1.07, 1.32], "r²SCAN+rVV10": [0.82, 1.07, 1.31], "optB88-vdW": [0.71, 0.96, 1.2]}, "log10_rate_constant_per_s": {"rev-vdW-DF2": [12.5, 13.1, 13.5], "r²SCAN+rVV10": [12.5, 13.1, 13.5], "optB88-vdW": [11.3, 12.1, 12.7], "range": [1.2, 1.0, 0.8]}, "unbound_at_this_structure_or_too_weakly_bound_for_a_rate_in": ["RPBE"]}, "in_rev-vdW-DF2": {"bonded": "no bond to the slab", "bonds_to_the_slab_Å": "none, and the nearest contact is 3.67 Å", "own_bonds_Å": {"Cl1–Si2": 2.04, "Si2–Cl3": 2.04, "Si2–Cl4": 2.04, "Si2–Br5": 2.21}, "bader_charge_e": -0.04, "bader_charges_e": {"Cl1": -0.71, "Si2": 2.78, "Cl3": -0.73, "Cl4": -0.73, "Br5": -0.64}, "work_function_eV": {"clean": 4.98, "with_it": 4.88}, "largest_move_of_a_slab_atom_Å": 0.03, "wavenumbers_cm-1": "7 10 18 27 30 33 122 123 176 191 191 343 513 575 589", "poses_and_their_eV_above_it_on_the_structures_mesh": [["no bond to the slab", 0.0], ["no bond to the slab", 0.04]], "structure_Å": "Cl1 0.00 0.00 5.68; Si2 0.01 0.20 3.65; Cl3 -1.68 1.18 3.06; Cl4 0.06 -1.64 2.78; Br5 1.79 1.35 3.03"}, "run_times": ["a search for a fragment's poses with the learned potential PET-MAD (92 atoms): 534 s on 16 vCPUs (Intel Xeon).", "relaxations with a learned potential, and not DFT (92 atoms): 17 s on one shared H100.", "rev-vdW-DF2 relaxation of a slab, 6 runs (87 to 92 atoms): 33 to 1,457 s each on 16 vCPUs (AMD EPYC, Intel Xeon).", "rev-vdW-DF2 single point on a slab, with a search for lower electronic states, 3 runs (87 to 92 atoms): 26 to 355 s each on 16 vCPUs (AMD EPYC, Intel Xeon).", "r²SCAN+rVV10 single point on a slab, with a search for lower electronic states, 2 runs (87 to 92 atoms): 118 to 167 s each on 16 vCPUs (AMD EPYC).", "optB88-vdW single point on a slab, with a search for lower electronic states, 2 runs (87 to 92 atoms): 63 to 138 s each on 16 vCPUs (AMD EPYC, Intel Xeon).", "RPBE single point on a slab, with a search for lower electronic states, 2 runs (87 to 92 atoms): 49 to 110 s each on 16 vCPUs (AMD EPYC, Intel Xeon).", "rev-vdW-DF2 force constants of an adsorbate by finite differences in the DFT code (92 atoms): 486 s on 16 vCPUs (AMD EPYC)."]}